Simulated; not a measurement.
{"material": "amorphous TiZnO₃ on 4H-SiC", "family": "amorphous insulators on GaN and silicon carbide", "design": {"channel": "4H-SiC", "host": "Ti", "guest": "Zn", "share": 0.5, "nitrogen": 0}, "what": "one periodic stack of amorphous TiZnO₃ and 4H-SiC(0001), with two interfaces", "formula": "Ti22Zn22C120H24O78Si120", "method": "Quenched from the melt with the learned potential PET-MAD, and partly relaxed in r²SCAN with the channel's inner planes held. The barriers use this stack's line-up, HSE06 edges for the channel, and dielectric-dependent PBE0 edges for the vibrating glass. The channel is two mirrored halves, whose backs are capped with hydrogen and face each other across a gap.", "check_against_measurements": {"summary": "Barriers for holes were compared with 18 photoemission values from three groups, mostly of simple oxides on GaN. A change of insulator within one group's values was 0.63 eV off, against 1.03 eV for predicting no change, but among the metal oxides alone it was hardly better than predicting no change. Barriers for electrons failed the same check (1.6 eV off, no better than no change), and oxynitrides, the interface's own dipole and the other properties are unchecked.", "properties": {"barrier for holes": {"bar": "missed, with an error in a change of 0.63 eV, where 0.5 was allowed and predicting no change gives 1.03", "least_change_taken_as_resolved": "0.65 eV"}}, "failed": {"barrier for electrons": "an error in a change of 1.63 eV, against a bar of 0.50 and 1.60 for predicting no change"}}, "known_limit": "Against 12 measured cases on GaN and SiC, ten of this method's conduction edges were within about 0.8 eV, as often high as low. MgO's was about 3 eV too low, and that of an oxide of Al and Ti 1.5 eV too high. So a change in the barrier for electrons between insulators was no better than predicting none.", "caveats": ["By our own rule, a cell is partly crystallised if its cations' strongest Bragg peak is over half a perfect crystal's. Glassy ones have 0.15 to 0.4 of it, and some lie between.", "The hybrid's gaps of these glasses can miss those of real films by about 2 eV either way. Silica's is 9.9 eV against a measured 8.9 (Afanas'ev and Stesmans, 2000), and MgO's barriers on GaN are 2.3 eV for holes and 0.1 for electrons, against a measured 1.2 and 2.8 (Supardan and colleagues, 2019)."], "quench_ps": 13.8, "partly_crystallised": false, "strongest_bragg_peak_of_the_cations": 0.249, "barriers_ev": {"electrons": -0.389, "holes": 2.132}, "r2scan_gap_at_one_k_point_ev": 1.883, "largest_force_left_ev_angstrom": 0.089, "structure_from_learned_potential": {"lattice_angstrom": [[9.228, 5.328, 0.0], [-9.228, 5.328, 0.0], [0.0, 0.0, 48.059]], "sites_fractional": [["Si", 0.9993, 0.501, 0.5703], ["Si", 0.1674, 0.8347, 0.5701], ["Si", 0.9975, 0.999, 0.5705], ["Si", 0.163, 0.3371, 0.5717], ["Si", 0.3325, 0.6683, 0.5698], ["Si", 0.3314, 0.1673, 0.5701], ["Si", 0.5001, 0.5022, 0.5707], ["Si", 0.6614, 0.8313, 0.5698], ["Si", 0.4961, 0.9999, 0.5699], ["Si", 0.6645, 0.3367, 0.5702], ["Si", 0.8324, 0.6689, 0.5707], ["Si", 0.8323, 0.1671, 0.5709], ["C", 0.1658, 0.6668, 0.557], ["C", 0.3315, 0.0016, 0.5566], ["C", 0.1644, 0.1695, 0.5582], ["C", 0.3322, 0.5006, 0.558], ["C", 0.4976, 0.8341, 0.5566], ["C", 0.4981, 0.335, 0.5573], ["C", 0.666, 0.6669, 0.5568], ["C", 0.8301, 0.9994, 0.5575], ["C", 0.6651, 0.1683, 0.5582], ["C", 0.8329, 0.5022, 0.5575], ["C", 0.9996, 0.8336, 0.5574], ["C", 0.9979, 0.3341, 0.5571], ["Si", 0.1664, 0.6665, 0.5178], ["Si", 0.3329, 0.0002, 0.5177], ["Si", 0.1661, 0.1674, 0.5184], ["Si", 0.3329, 0.4998, 0.5182], ["Si", 0.4995, 0.8334, 0.5177], ["Si", 0.4997, 0.3338, 0.518], ["Si", 0.6667, 0.6666, 0.5179], ["Si", 0.8327, 0.9999, 0.5181], ["Si", 0.6666, 0.167, 0.5183], ["Si", 0.8334, 0.5005, 0.5181], ["Si", 0.9998, 0.8332, 0.5181], ["Si", 0.9997, 0.3334, 0.5181], ["C", 0.1667, 0.5, 0.5048], ["C", 0.3333, 0.8333, 0.5048], ["C", 0.1667, 1.0, 0.5048], ["C", 0.3333, 0.3333, 0.5048], ["C", 0.5, 0.6667, 0.5048], ["C", 0.5, 0.1667, 0.5048], ["C", 0.6667, 0.5, 0.5048], ["C", 0.8333, 0.8333, 0.5048], ["C", 0.6667, 1.0, 0.5048], ["C", 0.8333, 0.3333, 0.5048], ["C", 0.0, 0.6667, 0.5048], ["C", 0.0, 0.1667, 0.5048], ["Si", 0.1667, 0.5, 0.4654], ["Si", 0.3333, 0.8333, 0.4654], ["Si", 0.1667, 1.0, 0.4654], ["Si", 0.3333, 0.3333, 0.4654], ["Si", 0.5, 0.6667, 0.4654], ["Si", 0.5, 0.1667, 0.4654], ["Si", 0.6667, 0.5, 0.4654], ["Si", 0.8333, 0.8333, 0.4654], ["Si", 0.6667, 1.0, 0.4654], ["Si", 0.8333, 0.3333, 0.4654], ["Si", 0.0, 0.6667, 0.4654], ["Si", 0.0, 0.1667, 0.4654], ["C", 0.1667, 0.6667, 0.4523], ["C", 0.3333, 0.0, 0.4523], ["C", 0.1667, 0.1667, 0.4523], ["C", 0.3333, 0.5, 0.4523], ["C", 0.5, 0.8333, 0.4523], ["C", 0.5, 0.3333, 0.4523], ["C", 0.6667, 0.6667, 0.4523], ["C", 0.8333, 0.0, 0.4523], ["C", 0.6667, 0.1667, 0.4523], ["C", 0.8333, 0.5, 0.4523], ["C", 0.0, 0.8333, 0.4523], ["C", 0.0, 0.3333, 0.4523], ["Si", 0.1667, 0.6667, 0.413], ["Si", 0.3333, 0.0, 0.413], ["Si", 0.1667, 0.1667, 0.413], ["Si", 0.3333, 0.5, 0.413], ["Si", 0.5, 0.8333, 0.413], ["Si", 0.5, 0.3333, 0.413], ["Si", 0.6667, 0.6667, 0.413], ["Si", 0.8333, 0.0, 0.413], ["Si", 0.6667, 0.1667, 0.413], ["Si", 0.8333, 0.5, 0.413], ["Si", 0.0, 0.8333, 0.413], ["Si", 0.0, 0.3333, 0.413], ["C", 1.0, 0.5, 0.4001], ["C", 0.1667, 0.8333, 0.4001], ["C", 0.0, 0.0, 0.4001], ["C", 0.1667, 0.3333, 0.4001], ["C", 0.3333, 0.6667, 0.4001], ["C", 0.3333, 0.1667, 0.4001], ["C", 0.5, 0.5, 0.4001], ["C", 0.6667, 0.8333, 0.4001], ["C", 0.5, 1.0, 0.4001], ["C", 0.6667, 0.3333, 0.4001], ["C", 0.8333, 0.6667, 0.4001], ["C", 0.8333, 0.1667, 0.4001], ["Si", 1.0, 0.5, 0.3607], ["Si", 0.1667, 0.8333, 0.3607], ["Si", 0.0, 0.0, 0.3607], ["Si", 0.1667, 0.3333, 0.3607], ["Si", 0.3333, 0.6667, 0.3607], ["Si", 0.3333, 0.1667, 0.3607], ["Si", 0.5, 0.5, 0.3607], ["Si", 0.6667, 0.8333, 0.3607], ["Si", 0.5, 1.0, 0.3607], ["Si", 0.6667, 0.3333, 0.3607], ["Si", 0.8333, 0.6667, 0.3607], ["Si", 0.8333, 0.1667, 0.3607], ["C", 0.1667, 0.6667, 0.3475], ["C", 0.3333, 0.0, 0.3475], ["C", 0.1667, 0.1667, 0.3475], ["C", 0.3333, 0.5, 0.3475], ["C", 0.5, 0.8333, 0.3475], ["C", 0.5, 0.3333, 0.3475], ["C", 0.6667, 0.6667, 0.3475], ["C", 0.8333, 0.0, 0.3475], ["C", 0.6667, 0.1667, 0.3475], ["C", 0.8333, 0.5, 0.3475], ["C", 0.0, 0.8333, 0.3475], ["C", 0.0, 0.3333, 0.3475], ["H", 0.1667, 0.6667, 0.3253], ["H", 0.3333, 0.0, 0.3253], ["H", 0.1667, 0.1667, 0.3253], ["H", 0.3333, 0.5, 0.3253], ["H", 0.5, 0.8333, 0.3253], ["H", 0.5, 0.3333, 0.3253], ["H", 0.6667, 0.6667, 0.3253], ["H", 0.8333, 0.0, 0.3253], ["H", 0.6667, 0.1667, 0.3253], ["H", 0.8333, 0.5, 0.3253], ["H", 0.0, 0.8333, 0.3253], ["H", 0.0, 0.3333, 0.3253], ["Si", 0.0002, 0.4989, 0.0005], ["Si", 0.1655, 0.83, 0.0008], ["Si", 0.0016, 0.0009, 0.0004], ["Si", 0.1657, 0.3361, 0.9989], ["Si", 0.331, 0.6654, 0.0001], ["Si", 0.3296, 0.1663, 0.0006], ["Si", 0.4981, 0.4995, 0.0], ["Si", 0.6647, 0.8311, 0.0003], ["Si", 0.4955, 0.9974, 0.9995], ["Si", 0.6635, 0.3299, 0.9987], ["Si", 0.8316, 0.6673, 0.9989], ["Si", 0.8311, 0.1641, 0.0002], ["C", 0.1653, 0.6645, 0.0139], ["C", 0.3314, 0.9996, 0.0136], ["C", 0.1653, 0.1693, 0.0131], ["C", 0.3326, 0.5, 0.013], ["C", 0.4985, 0.8325, 0.0127], ["C", 0.4996, 0.333, 0.0125], ["C", 0.6651, 0.6651, 0.0131], ["C", 0.8325, 0.9984, 0.0128], ["C", 0.6641, 0.1646, 0.0125], ["C", 0.8309, 0.4988, 0.0117], ["C", 0.9986, 0.8321, 0.0129], ["C", 0.9979, 0.3312, 0.0132], ["Si", 0.1665, 0.6662, 0.0527], ["Si", 0.3331, 0.0, 0.0525], ["Si", 0.1664, 0.1674, 0.0523], ["Si", 0.3331, 0.4999, 0.0522], ["Si", 0.4997, 0.8333, 0.0522], ["Si", 0.5002, 0.3333, 0.0521], ["Si", 0.6665, 0.6664, 0.0523], ["Si", 0.8333, 0.9998, 0.0523], ["Si", 0.666, 0.1664, 0.0521], ["Si", 0.8326, 0.4997, 0.0518], ["Si", 0.9996, 0.833, 0.0522], ["Si", 0.9998, 0.3329, 0.0523], ["C", 0.1667, 0.5, 0.0654], ["C", 0.3333, 0.8333, 0.0654], ["C", 0.1667, 1.0, 0.0654], ["C", 0.3333, 0.3333, 0.0654], ["C", 0.5, 0.6667, 0.0654], ["C", 0.5, 0.1667, 0.0654], ["C", 0.6667, 0.5, 0.0654], ["C", 0.8333, 0.8333, 0.0654], ["C", 0.6667, 1.0, 0.0654], ["C", 0.8333, 0.3333, 0.0654], ["C", 0.0, 0.6667, 0.0654], ["C", 0.0, 0.1667, 0.0654], ["Si", 0.1667, 0.5, 0.1048], ["Si", 0.3333, 0.8333, 0.1048], ["Si", 0.1667, 1.0, 0.1048], ["Si", 0.3333, 0.3333, 0.1048], ["Si", 0.5, 0.6667, 0.1048], ["Si", 0.5, 0.1667, 0.1048], ["Si", 0.6667, 0.5, 0.1048], ["Si", 0.8333, 0.8333, 0.1048], ["Si", 0.6667, 1.0, 0.1048], ["Si", 0.8333, 0.3333, 0.1048], ["Si", 0.0, 0.6667, 0.1048], ["Si", 0.0, 0.1667, 0.1048], ["C", 0.1667, 0.6667, 0.1179], ["C", 0.3333, 0.0, 0.1179], ["C", 0.1667, 0.1667, 0.1179], ["C", 0.3333, 0.5, 0.1179], ["C", 0.5, 0.8333, 0.1179], ["C", 0.5, 0.3333, 0.1179], ["C", 0.6667, 0.6667, 0.1179], ["C", 0.8333, 0.0, 0.1179], ["C", 0.6667, 0.1667, 0.1179], ["C", 0.8333, 0.5, 0.1179], ["C", 0.0, 0.8333, 0.1179], ["C", 0.0, 0.3333, 0.1179], ["Si", 0.1667, 0.6667, 0.1572], ["Si", 0.3333, 0.0, 0.1572], ["Si", 0.1667, 0.1667, 0.1572], ["Si", 0.3333, 0.5, 0.1572], ["Si", 0.5, 0.8333, 0.1572], ["Si", 0.5, 0.3333, 0.1572], ["Si", 0.6667, 0.6667, 0.1572], ["Si", 0.8333, 0.0, 0.1572], ["Si", 0.6667, 0.1667, 0.1572], ["Si", 0.8333, 0.5, 0.1572], ["Si", 0.0, 0.8333, 0.1572], ["Si", 0.0, 0.3333, 0.1572], ["C", 1.0, 0.5, 0.1702], ["C", 0.1667, 0.8333, 0.1702], ["C", 0.0, 0.0, 0.1702], ["C", 0.1667, 0.3333, 0.1702], ["C", 0.3333, 0.6667, 0.1702], ["C", 0.3333, 0.1667, 0.1702], ["C", 0.5, 0.5, 0.1702], ["C", 0.6667, 0.8333, 0.1702], ["C", 0.5, 1.0, 0.1702], ["C", 0.6667, 0.3333, 0.1702], ["C", 0.8333, 0.6667, 0.1702], ["C", 0.8333, 0.1667, 0.1702], ["Si", 1.0, 0.5, 0.2096], ["Si", 0.1667, 0.8333, 0.2096], ["Si", 0.0, 0.0, 0.2096], ["Si", 0.1667, 0.3333, 0.2096], ["Si", 0.3333, 0.6667, 0.2096], ["Si", 0.3333, 0.1667, 0.2096], ["Si", 0.5, 0.5, 0.2096], ["Si", 0.6667, 0.8333, 0.2096], ["Si", 0.5, 1.0, 0.2096], ["Si", 0.6667, 0.3333, 0.2096], ["Si", 0.8333, 0.6667, 0.2096], ["Si", 0.8333, 0.1667, 0.2096], ["C", 0.1667, 0.6667, 0.2227], ["C", 0.3333, 0.0, 0.2227], ["C", 0.1667, 0.1667, 0.2227], ["C", 0.3333, 0.5, 0.2227], ["C", 0.5, 0.8333, 0.2227], ["C", 0.5, 0.3333, 0.2227], ["C", 0.6667, 0.6667, 0.2227], ["C", 0.8333, 0.0, 0.2227], ["C", 0.6667, 0.1667, 0.2227], ["C", 0.8333, 0.5, 0.2227], ["C", 0.0, 0.8333, 0.2227], ["C", 0.0, 0.3333, 0.2227], ["H", 0.1667, 0.6667, 0.245], ["H", 0.3333, 0.0, 0.245], ["H", 0.1667, 0.1667, 0.245], ["H", 0.3333, 0.5, 0.245], ["H", 0.5, 0.8333, 0.245], ["H", 0.5, 0.3333, 0.245], ["H", 0.6667, 0.6667, 0.245], ["H", 0.8333, 0.0, 0.245], ["H", 0.6667, 0.1667, 0.245], ["H", 0.8333, 0.5, 0.245], ["H", 0.0, 0.8333, 0.245], ["H", 0.0, 0.3333, 0.245], ["Zn", 0.8156, 0.8421, 0.6248], ["O", 0.1675, 0.3935, 0.7032], ["O", 0.5935, 0.5962, 0.915], ["O", 0.3003, 0.0902, 0.7622], ["Zn", 0.8323, 0.956, 0.778], ["O", 0.4348, 0.6262, 0.7315], ["O", 0.4644, 0.4989, 0.8017], ["O", 0.828, 0.1606, 0.9659], ["O", 0.7285, 0.3491, 0.8867], ["O", 0.3002, 0.9784, 0.9237], ["Zn", 0.7758, 0.0615, 0.8317], ["Ti", 0.1608, 0.5066, 0.6332], ["O", 0.0619, 0.0672, 0.7081], ["O", 0.1741, 0.6494, 0.9225], ["Zn", 0.2146, 0.7455, 0.829], ["O", 0.12, 0.5415, 0.7449], ["Ti", 0.5116, 0.5967, 0.7683], ["O", 0.1508, 0.3484, 0.606], ["Ti", 0.344, 0.8533, 0.6286], ["O", 0.3523, 0.662, 0.7854], ["O", 0.3346, 0.6701, 0.6044], ["O", 0.932, 0.0898, 0.8077], ["O", 0.9149, 0.2215, 0.8534], ["Ti", 0.9661, 0.8961, 0.7291], ["O", 0.1376, 0.2694, 0.7542], ["Ti", 0.136, 0.479, 0.9393], ["O", 0.6009, 0.5148, 0.752], ["O", 0.8743, 0.2559, 0.7118], ["O", 0.6246, 0.9544, 0.7053], ["O", 0.4798, 0.988, 0.9654], ["Zn", 0.0038, 0.1593, 0.6259], ["O", 0.1789, 0.6832, 0.645], ["Ti", 0.7158, 0.0943, 0.7312], ["O", 0.6452, 0.6496, 0.6491], ["Zn", 0.4717, 0.1584, 0.9451], ["Zn", 0.6756, 0.0, 0.6633], ["O", 0.4976, 0.3305, 0.6509], ["O", 0.5947, 0.1974, 0.7316], ["O", 0.5895, 0.9386, 0.8217], ["Ti", 0.2504, 0.572, 0.7176], ["O", 0.8616, 0.05, 0.7407], ["O", 0.5106, 0.5123, 0.6049], ["O", 0.837, 0.8832, 0.9204], ["Ti", 0.329, 0.8196, 0.9417], ["O", 0.1702, 0.1542, 0.6504], ["O", 0.2444, 0.712, 0.697], ["Zn", 0.1592, 0.1369, 0.7776], ["O", 0.4589, 0.296, 0.9156], ["O", 0.8117, 0.5058, 0.6496], ["O", 0.7902, 0.7721, 0.7115], ["Ti", 0.4966, 0.6675, 0.6317], ["O", 0.7965, 0.47, 0.7028], ["Ti", 0.6428, 0.4795, 0.6326], ["O", 0.321, 0.6677, 0.966], ["O", 0.3521, 0.9204, 0.8064], ["Zn", 0.4767, 0.0144, 0.8368], ["O", 0.823, 0.6745, 0.9647], ["Zn", 0.8819, 0.3122, 0.8835], ["Zn", 0.1587, 0.986, 0.9482], ["Ti", 0.3669, 0.387, 0.8304], ["O", 0.4934, 0.378, 0.8553], ["O", 0.2298, 0.4177, 0.8463], ["O", 0.0006, 0.5021, 0.6047], ["O", 0.3689, 0.8803, 0.7538], ["Zn", 0.8623, 0.0301, 0.9457], ["O", 0.477, 0.9844, 0.6036], ["Ti", 0.544, 0.2909, 0.8816], ["O", 0.3143, 0.0078, 0.7041], ["O", 0.1704, 0.8268, 0.9671], ["O", 0.6391, 0.0374, 0.7674], ["O", 0.0989, 0.6881, 0.7963], ["Ti", 0.7244, 0.7315, 0.9405], ["O", 0.6331, 0.7916, 0.7749], ["Ti", 0.402, 0.0501, 0.7377], ["O", 0.9896, 0.9933, 0.6041], ["Zn", 0.3128, 0.6456, 0.8919], ["O", 0.0559, 0.3986, 0.802], ["O", 0.0116, 0.8041, 0.6646], ["O", 0.4977, 0.5025, 0.9657], ["Zn", 0.0117, 0.9906, 0.6699], ["O", 0.6444, 0.8133, 0.6035], ["Ti", 0.0635, 0.2731, 0.8255], ["O", 0.4958, 0.8307, 0.6476], ["Ti", 0.8481, 0.3544, 0.681], ["O", 0.3124, 0.9736, 0.6521], ["Ti", 0.1547, 0.5642, 0.7815], ["O", 0.2843, 0.76, 0.864], ["O", 0.0578, 0.8027, 0.7177], ["O", 0.3348, 0.1661, 0.6039], ["Ti", 0.4366, 0.4499, 0.9297], ["O", 0.4439, 0.8352, 0.9129], ["Zn", 0.8285, 0.33, 0.9473], ["O", 0.1691, 0.3565, 0.9651], ["O", 0.8308, 0.6727, 0.6053], ["Ti", 0.3319, 0.1584, 0.6412], ["Ti", 0.0447, 0.2242, 0.723], ["O", 0.3287, 0.5335, 0.6486], ["O", 0.1755, 0.83, 0.6038], ["Ti", 0.4928, 0.8779, 0.7845], ["Zn", 0.6573, 0.4028, 0.732], ["O", 0.839, 0.1723, 0.605], ["O", 0.8517, 0.9975, 0.6524], ["O", 0.2149, 0.2223, 0.8147], ["O", 0.0032, 0.9212, 0.7673], ["O", 0.9704, 0.3489, 0.9191], ["Zn", 0.3486, 0.9242, 0.889], ["O", 0.6582, 0.3153, 0.964], ["O", 0.3224, 0.1664, 0.9668], ["O", 0.7149, 0.204, 0.6618], ["O", 0.0088, 0.0058, 0.9663], ["O", 0.2953, 0.4844, 0.915], ["Zn", 0.1927, 0.8835, 0.7776], ["Zn", 0.998, 0.6814, 0.6284], ["Zn", 0.6149, 0.7747, 0.7161], ["O", 0.4636, 0.1031, 0.8684], ["O", 0.0027, 0.4909, 0.9666], ["O", 0.6703, 0.8299, 0.966], ["Zn", 0.8128, 0.3176, 0.6243], ["Ti", 0.1873, 0.8387, 0.687], ["O", 0.0023, 0.3933, 0.6558], ["Zn", 0.8381, 0.6514, 0.6855], ["O", 0.6672, 0.3511, 0.6044]]}, "structure_after_r2scan": {"lattice_angstrom": [[9.228, 5.328, 0.0], [-9.228, 5.328, 0.0], [0.0, 0.0, 48.059]], "sites_fractional": [["Si", 0.0014, 0.5018, 0.5705], ["Si", 0.1697, 0.8349, 0.5698], ["Si", 0.0002, 0.9998, 0.5702], ["Si", 0.1655, 0.3375, 0.5714], ["Si", 0.3342, 0.6685, 0.5694], ["Si", 0.3336, 0.1678, 0.5699], ["Si", 0.5025, 0.5029, 0.5704], ["Si", 0.6639, 0.8323, 0.5695], ["Si", 0.499, 0.0011, 0.5693], ["Si", 0.6668, 0.3371, 0.5704], ["Si", 0.8345, 0.6695, 0.5704], ["Si", 0.8349, 0.1681, 0.5714], ["C", 0.1674, 0.667, 0.5569], ["C", 0.3335, 0.0021, 0.5565], ["C", 0.1666, 0.17, 0.5582], ["C", 0.3343, 0.5012, 0.5579], ["C", 0.4996, 0.8346, 0.5566], ["C", 0.5002, 0.3354, 0.5574], ["C", 0.6679, 0.6677, 0.5568], ["C", 0.8324, 0.0005, 0.5577], ["C", 0.6678, 0.1692, 0.5582], ["C", 0.8347, 0.5024, 0.5576], ["C", 0.0019, 0.8343, 0.5574], ["C", 0.9997, 0.3348, 0.5574], ["Si", 0.1666, 0.6663, 0.5178], ["Si", 0.3331, 0.0002, 0.5176], ["Si", 0.1665, 0.1675, 0.5183], ["Si", 0.3333, 0.4998, 0.5181], ["Si", 0.4998, 0.8333, 0.5176], ["Si", 0.5001, 0.3338, 0.518], ["Si", 0.667, 0.6667, 0.5178], ["Si", 0.833, 0.0002, 0.5182], ["Si", 0.6671, 0.1673, 0.5183], ["Si", 0.8337, 0.5005, 0.5181], ["Si", 0.0002, 0.8332, 0.518], ["Si", 0.9999, 0.3334, 0.5181], ["C", 0.1667, 0.5, 0.5048], ["C", 0.3333, 0.8333, 0.5048], ["C", 0.1667, 1.0, 0.5048], ["C", 0.3333, 0.3333, 0.5048], ["C", 0.5, 0.6667, 0.5048], ["C", 0.5, 0.1667, 0.5048], ["C", 0.6667, 0.5, 0.5048], ["C", 0.8333, 0.8333, 0.5048], ["C", 0.6667, 1.0, 0.5048], ["C", 0.8333, 0.3333, 0.5048], ["C", 0.0, 0.6667, 0.5048], ["C", 0.0, 0.1667, 0.5048], ["Si", 0.1667, 0.5, 0.4654], ["Si", 0.3333, 0.8333, 0.4654], ["Si", 0.1667, 1.0, 0.4654], ["Si", 0.3333, 0.3333, 0.4654], ["Si", 0.5, 0.6667, 0.4654], ["Si", 0.5, 0.1667, 0.4654], ["Si", 0.6667, 0.5, 0.4654], ["Si", 0.8333, 0.8333, 0.4654], ["Si", 0.6667, 1.0, 0.4654], ["Si", 0.8333, 0.3333, 0.4654], ["Si", 0.0, 0.6667, 0.4654], ["Si", 0.0, 0.1667, 0.4654], ["C", 0.1667, 0.6667, 0.4523], ["C", 0.3333, 0.0, 0.4523], ["C", 0.1667, 0.1667, 0.4523], ["C", 0.3333, 0.5, 0.4523], ["C", 0.5, 0.8333, 0.4523], ["C", 0.5, 0.3333, 0.4523], ["C", 0.6667, 0.6667, 0.4523], ["C", 0.8333, 0.0, 0.4523], ["C", 0.6667, 0.1667, 0.4523], ["C", 0.8333, 0.5, 0.4523], ["C", 0.0, 0.8333, 0.4523], ["C", 0.0, 0.3333, 0.4523], ["Si", 0.1667, 0.6667, 0.413], ["Si", 0.3333, 0.0, 0.413], ["Si", 0.1667, 0.1667, 0.413], ["Si", 0.3333, 0.5, 0.413], ["Si", 0.5, 0.8333, 0.413], ["Si", 0.5, 0.3333, 0.413], ["Si", 0.6667, 0.6667, 0.413], ["Si", 0.8333, 0.0, 0.413], ["Si", 0.6667, 0.1667, 0.413], ["Si", 0.8333, 0.5, 0.413], ["Si", 0.0, 0.8333, 0.413], ["Si", 0.0, 0.3333, 0.413], ["C", 1.0, 0.5, 0.4001], ["C", 0.1667, 0.8333, 0.4001], ["C", 0.0, 0.0, 0.4001], ["C", 0.1667, 0.3333, 0.4001], ["C", 0.3333, 0.6667, 0.4001], ["C", 0.3333, 0.1667, 0.4001], ["C", 0.5, 0.5, 0.4001], ["C", 0.6667, 0.8333, 0.4001], ["C", 0.5, 1.0, 0.4001], ["C", 0.6667, 0.3333, 0.4001], ["C", 0.8333, 0.6667, 0.4001], ["C", 0.8333, 0.1667, 0.4001], ["Si", 1.0, 0.5, 0.3607], ["Si", 0.1667, 0.8333, 0.3607], ["Si", 0.0, 0.0, 0.3607], ["Si", 0.1667, 0.3333, 0.3607], ["Si", 0.3333, 0.6667, 0.3607], ["Si", 0.3333, 0.1667, 0.3607], ["Si", 0.5, 0.5, 0.3607], ["Si", 0.6667, 0.8333, 0.3607], ["Si", 0.5, 1.0, 0.3607], ["Si", 0.6667, 0.3333, 0.3607], ["Si", 0.8333, 0.6667, 0.3607], ["Si", 0.8333, 0.1667, 0.3607], ["C", 0.1667, 0.6667, 0.3475], ["C", 0.3333, 0.0, 0.3475], ["C", 0.1667, 0.1667, 0.3475], ["C", 0.3333, 0.5, 0.3475], ["C", 0.5, 0.8333, 0.3475], ["C", 0.5, 0.3333, 0.3475], ["C", 0.6667, 0.6667, 0.3475], ["C", 0.8333, 0.0, 0.3475], ["C", 0.6667, 0.1667, 0.3475], ["C", 0.8333, 0.5, 0.3475], ["C", 0.0, 0.8333, 0.3475], ["C", 0.0, 0.3333, 0.3475], ["H", 0.1667, 0.6667, 0.3253], ["H", 0.3333, 0.0, 0.3253], ["H", 0.1667, 0.1667, 0.3253], ["H", 0.3333, 0.5, 0.3253], ["H", 0.5, 0.8333, 0.3253], ["H", 0.5, 0.3333, 0.3253], ["H", 0.6667, 0.6667, 0.3253], ["H", 0.8333, 0.0, 0.3253], ["H", 0.6667, 0.1667, 0.3253], ["H", 0.8333, 0.5, 0.3253], ["H", 0.0, 0.8333, 0.3253], ["H", 0.0, 0.3333, 0.3253], ["Si", 0.0009, 0.4982, 0.0004], ["Si", 0.1662, 0.8291, 0.0009], ["Si", 0.0023, 0.0001, 0.0005], ["Si", 0.1657, 0.3343, 0.9995], ["Si", 0.3314, 0.6642, 0.0006], ["Si", 0.3305, 0.1656, 0.0003], ["Si", 0.4983, 0.4976, 0.9999], ["Si", 0.6651, 0.8301, 0.0002], ["Si", 0.4961, 0.9965, 0.9998], ["Si", 0.6649, 0.3292, 0.9986], ["Si", 0.8325, 0.6669, 0.9989], ["Si", 0.8313, 0.1633, 0.0003], ["C", 0.1656, 0.6635, 0.0139], ["C", 0.3318, 0.9989, 0.0135], ["C", 0.1662, 0.1682, 0.0132], ["C", 0.3333, 0.4989, 0.013], ["C", 0.4992, 0.8316, 0.0127], ["C", 0.5003, 0.3319, 0.0123], ["C", 0.6653, 0.6641, 0.0128], ["C", 0.8328, 0.9976, 0.0128], ["C", 0.6645, 0.1638, 0.0125], ["C", 0.832, 0.4986, 0.0114], ["C", 0.9994, 0.8315, 0.0128], ["C", 0.9979, 0.3305, 0.0132], ["Si", 0.1664, 0.6659, 0.0527], ["Si", 0.3331, 0.9999, 0.0524], ["Si", 0.1666, 0.1672, 0.0523], ["Si", 0.3333, 0.4998, 0.0523], ["Si", 0.4998, 0.833, 0.0522], ["Si", 0.5003, 0.333, 0.052], ["Si", 0.6664, 0.666, 0.0522], ["Si", 0.8333, 0.9997, 0.0523], ["Si", 0.666, 0.1662, 0.0521], ["Si", 0.8328, 0.4997, 0.0517], ["Si", 0.9997, 0.8328, 0.0522], ["Si", 0.9997, 0.3327, 0.0523], ["C", 0.1667, 0.5, 0.0654], ["C", 0.3333, 0.8333, 0.0654], ["C", 0.1667, 1.0, 0.0654], ["C", 0.3333, 0.3333, 0.0654], ["C", 0.5, 0.6667, 0.0654], ["C", 0.5, 0.1667, 0.0654], ["C", 0.6667, 0.5, 0.0654], ["C", 0.8333, 0.8333, 0.0654], ["C", 0.6667, 1.0, 0.0654], ["C", 0.8333, 0.3333, 0.0654], ["C", 0.0, 0.6667, 0.0654], ["C", 0.0, 0.1667, 0.0654], ["Si", 0.1667, 0.5, 0.1048], ["Si", 0.3333, 0.8333, 0.1048], ["Si", 0.1667, 1.0, 0.1048], ["Si", 0.3333, 0.3333, 0.1048], ["Si", 0.5, 0.6667, 0.1048], ["Si", 0.5, 0.1667, 0.1048], ["Si", 0.6667, 0.5, 0.1048], ["Si", 0.8333, 0.8333, 0.1048], ["Si", 0.6667, 1.0, 0.1048], ["Si", 0.8333, 0.3333, 0.1048], ["Si", 0.0, 0.6667, 0.1048], ["Si", 0.0, 0.1667, 0.1048], ["C", 0.1667, 0.6667, 0.1179], ["C", 0.3333, 0.0, 0.1179], ["C", 0.1667, 0.1667, 0.1179], ["C", 0.3333, 0.5, 0.1179], ["C", 0.5, 0.8333, 0.1179], ["C", 0.5, 0.3333, 0.1179], ["C", 0.6667, 0.6667, 0.1179], ["C", 0.8333, 0.0, 0.1179], ["C", 0.6667, 0.1667, 0.1179], ["C", 0.8333, 0.5, 0.1179], ["C", 0.0, 0.8333, 0.1179], ["C", 0.0, 0.3333, 0.1179], ["Si", 0.1667, 0.6667, 0.1572], ["Si", 0.3333, 0.0, 0.1572], ["Si", 0.1667, 0.1667, 0.1572], ["Si", 0.3333, 0.5, 0.1572], ["Si", 0.5, 0.8333, 0.1572], ["Si", 0.5, 0.3333, 0.1572], ["Si", 0.6667, 0.6667, 0.1572], ["Si", 0.8333, 0.0, 0.1572], ["Si", 0.6667, 0.1667, 0.1572], ["Si", 0.8333, 0.5, 0.1572], ["Si", 0.0, 0.8333, 0.1572], ["Si", 0.0, 0.3333, 0.1572], ["C", 1.0, 0.5, 0.1702], ["C", 0.1667, 0.8333, 0.1702], ["C", 0.0, 0.0, 0.1702], ["C", 0.1667, 0.3333, 0.1702], ["C", 0.3333, 0.6667, 0.1702], ["C", 0.3333, 0.1667, 0.1702], ["C", 0.5, 0.5, 0.1702], ["C", 0.6667, 0.8333, 0.1702], ["C", 0.5, 1.0, 0.1702], ["C", 0.6667, 0.3333, 0.1702], ["C", 0.8333, 0.6667, 0.1702], ["C", 0.8333, 0.1667, 0.1702], ["Si", 1.0, 0.5, 0.2096], ["Si", 0.1667, 0.8333, 0.2096], ["Si", 0.0, 0.0, 0.2096], ["Si", 0.1667, 0.3333, 0.2096], ["Si", 0.3333, 0.6667, 0.2096], ["Si", 0.3333, 0.1667, 0.2096], ["Si", 0.5, 0.5, 0.2096], ["Si", 0.6667, 0.8333, 0.2096], ["Si", 0.5, 1.0, 0.2096], ["Si", 0.6667, 0.3333, 0.2096], ["Si", 0.8333, 0.6667, 0.2096], ["Si", 0.8333, 0.1667, 0.2096], ["C", 0.1667, 0.6667, 0.2227], ["C", 0.3333, 0.0, 0.2227], ["C", 0.1667, 0.1667, 0.2227], ["C", 0.3333, 0.5, 0.2227], ["C", 0.5, 0.8333, 0.2227], ["C", 0.5, 0.3333, 0.2227], ["C", 0.6667, 0.6667, 0.2227], ["C", 0.8333, 0.0, 0.2227], ["C", 0.6667, 0.1667, 0.2227], ["C", 0.8333, 0.5, 0.2227], ["C", 0.0, 0.8333, 0.2227], ["C", 0.0, 0.3333, 0.2227], ["H", 0.1667, 0.6667, 0.245], ["H", 0.3333, 0.0, 0.245], ["H", 0.1667, 0.1667, 0.245], ["H", 0.3333, 0.5, 0.245], ["H", 0.5, 0.8333, 0.245], ["H", 0.5, 0.3333, 0.245], ["H", 0.6667, 0.6667, 0.245], ["H", 0.8333, 0.0, 0.245], ["H", 0.6667, 0.1667, 0.245], ["H", 0.8333, 0.5, 0.245], ["H", 0.0, 0.8333, 0.245], ["H", 0.0, 0.3333, 0.245], ["Zn", 0.822, 0.8406, 0.6239], ["O", 0.1964, 0.3685, 0.7018], ["O", 0.6061, 0.5978, 0.9152], ["O", 0.332, 0.0622, 0.7604], ["Zn", 0.8658, 0.9284, 0.7785], ["O", 0.468, 0.605, 0.7298], ["O", 0.4807, 0.4617, 0.7978], ["O", 0.8271, 0.1598, 0.9658], ["O", 0.7395, 0.3158, 0.8867], ["O", 0.2967, 0.9722, 0.9235], ["Zn", 0.8025, 0.0456, 0.8315], ["Ti", 0.1738, 0.5087, 0.6324], ["O", 0.0963, 0.0449, 0.7073], ["O", 0.1819, 0.6461, 0.9219], ["Zn", 0.2357, 0.7244, 0.828], ["O", 0.1558, 0.5175, 0.7441], ["Ti", 0.545, 0.5748, 0.7663], ["O", 0.157, 0.3503, 0.6059], ["Ti", 0.3518, 0.8572, 0.6274], ["O", 0.3842, 0.6417, 0.7854], ["O", 0.3372, 0.6708, 0.6043], ["O", 0.9559, 0.0653, 0.808], ["O", 0.943, 0.2105, 0.8525], ["Ti", 0.9985, 0.8746, 0.7285], ["O", 0.177, 0.2493, 0.7533], ["Ti", 0.1427, 0.4753, 0.9402], ["O", 0.6397, 0.4975, 0.7506], ["O", 0.9091, 0.23, 0.713], ["O", 0.6547, 0.9348, 0.7062], ["O", 0.4798, 0.9856, 0.9656], ["Zn", 0.0106, 0.1585, 0.6258], ["O", 0.1911, 0.6874, 0.6466], ["Ti", 0.7521, 0.0688, 0.7326], ["O", 0.6476, 0.6516, 0.6489], ["Zn", 0.4748, 0.1554, 0.9455], ["Zn", 0.686, 0.9894, 0.663], ["O", 0.5024, 0.3303, 0.6512], ["O", 0.6342, 0.1756, 0.7322], ["O", 0.6159, 0.9126, 0.8232], ["Ti", 0.2814, 0.5488, 0.7158], ["O", 0.8974, 0.0223, 0.7408], ["O", 0.5139, 0.5132, 0.6048], ["O", 0.8432, 0.8906, 0.9201], ["Ti", 0.3289, 0.8163, 0.9427], ["O", 0.1756, 0.1523, 0.6505], ["O", 0.266, 0.6847, 0.6965], ["Zn", 0.1983, 0.1158, 0.7764], ["O", 0.4758, 0.2919, 0.9141], ["O", 0.8148, 0.5106, 0.649], ["O", 0.8222, 0.7511, 0.7107], ["Ti", 0.5055, 0.6711, 0.631], ["O", 0.8364, 0.4536, 0.7033], ["Ti", 0.6449, 0.4792, 0.6321], ["O", 0.3215, 0.6648, 0.9663], ["O", 0.3841, 0.8972, 0.8056], ["Zn", 0.4906, 0.9672, 0.8406], ["O", 0.826, 0.6758, 0.9646], ["Zn", 0.9038, 0.2933, 0.8834], ["Zn", 0.1589, 0.9836, 0.9484], ["Ti", 0.3929, 0.3596, 0.8282], ["O", 0.5249, 0.3628, 0.8531], ["O", 0.2588, 0.3941, 0.8438], ["O", 0.006, 0.505, 0.6052], ["O", 0.4087, 0.8584, 0.7534], ["Zn", 0.8688, 0.0357, 0.9458], ["O", 0.484, 0.9877, 0.6031], ["Ti", 0.5586, 0.2692, 0.8809], ["O", 0.3545, 0.9771, 0.703], ["O", 0.1719, 0.824, 0.9671], ["O", 0.6779, 0.0143, 0.769], ["O", 0.1291, 0.6642, 0.7947], ["Ti", 0.7329, 0.7381, 0.9405], ["O", 0.666, 0.7654, 0.7755], ["Ti", 0.4394, 0.0248, 0.7364], ["O", 0.9954, 0.9941, 0.604], ["Zn", 0.3335, 0.6497, 0.8943], ["O", 0.0862, 0.3725, 0.8002], ["O", 0.033, 0.7959, 0.6653], ["O", 0.497, 0.496, 0.9654], ["Zn", 0.0256, 0.9759, 0.6685], ["O", 0.6489, 0.8154, 0.6035], ["Ti", 0.0898, 0.2485, 0.8249], ["O", 0.502, 0.8324, 0.6475], ["Ti", 0.8792, 0.3303, 0.6836], ["O", 0.3243, 0.9772, 0.6515], ["Ti", 0.1884, 0.5411, 0.7807], ["O", 0.3116, 0.759, 0.8631], ["O", 0.0917, 0.7832, 0.7173], ["O", 0.3387, 0.1664, 0.6038], ["Ti", 0.4512, 0.4461, 0.929], ["O", 0.4512, 0.8391, 0.9142], ["Zn", 0.8335, 0.3305, 0.947], ["O", 0.1673, 0.3521, 0.9656], ["O", 0.8341, 0.6733, 0.605], ["Ti", 0.338, 0.1589, 0.6409], ["Ti", 0.0814, 0.2013, 0.7224], ["O", 0.3366, 0.5329, 0.6483], ["O", 0.1806, 0.8291, 0.6038], ["Ti", 0.525, 0.8562, 0.7854], ["Zn", 0.6929, 0.3789, 0.7321], ["O", 0.8439, 0.1748, 0.6057], ["O", 0.8644, 0.9898, 0.653], ["O", 0.2383, 0.1914, 0.8142], ["O", 0.0385, 0.8993, 0.7669], ["O", 0.9806, 0.3416, 0.9196], ["Zn", 0.3449, 0.9152, 0.8899], ["O", 0.6614, 0.3148, 0.9638], ["O", 0.324, 0.1646, 0.9663], ["O", 0.7358, 0.196, 0.6635], ["O", 0.0095, 0.0045, 0.9664], ["O", 0.3071, 0.4809, 0.9159], ["Zn", 0.2261, 0.8592, 0.776], ["Zn", 0.005, 0.681, 0.6276], ["Zn", 0.6465, 0.7523, 0.7134], ["O", 0.4705, 0.082, 0.8674], ["O", 0.0068, 0.491, 0.9662], ["O", 0.6701, 0.8276, 0.9658], ["Zn", 0.8179, 0.3209, 0.6253], ["Ti", 0.2117, 0.8151, 0.6851], ["O", 0.0203, 0.3904, 0.6561], ["Zn", 0.8645, 0.6295, 0.6846], ["O", 0.6706, 0.3511, 0.6047]]}, "definitions": "The barrier for holes is the channel's valence edge less the insulator's, and that for electrons is the insulator's conduction edge less the channel's. By our own rule, the glass's valence edge passes over one filled level for every 20 anions, which in oxides usually puts it 0.2 to 0.7 eV under the highest, and with nitrogen can put it further. Its conduction edge passes over up to as many empty levels that are spread over fewer than ten atoms.", "run_times": ["r²SCAN and HSE06 on the channel's crystal (8 atoms): 8 s on 16 vCPUs (Intel Xeon).", "melt, quench and vibrations of the glass with PET-MAD, 6 runs (115 atoms): 2,276 to 3,147 s each on 4 vCPUs (AMD EPYC).", "r²SCAN relaxation of the glass in the DFT code, 6 runs (115 atoms): 285 to 706 s each on 16 vCPUs (AMD EPYC, Intel Xeon).", "levels of the glass in the DFT code, once with HSE06 and twice with dielectric-dependent PBE0, 6 runs (115 atoms): 351 to 687 s each on 16 vCPUs (AMD EPYC, Intel Xeon).", "melt and quench of the insulator on the channel with PET-MAD, 10 runs (290 atoms): 1,409 to 2,387 s each on 16 vCPUs (AMD EPYC).", "r²SCAN relaxation of the stack in the DFT code, 10 runs (386 atoms): 300 to 532 s each on 16 vCPUs (AMD EPYC, Intel Xeon)."]}